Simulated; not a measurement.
{"material": "amorphous As₁₅Te₃₃S₂₆Se₂₆", "family": "infrared chalcogenide glasses", "design": {"base": "Te", "second": "Se", "second_percent": 26, "third": "As", "third_percent": 15, "fourth": "S", "fourth_percent": 26}, "nominal_atomic_percent": {"As": 15.0, "S": 26.0, "Se": 26.0, "Te": 33.0}, "method": "One cell of this glass. A learned potential (a NEP) made a melt of about 99 atoms at 1400 K. The DFT code then cooled it on r²SCAN+rVV10's own forces, from 1200 to 300 K at 14 K/ps under 0.3 GPa, at Γ, with large-core PAW datasets, a cutoff of 300 eV, a smearing of 0.15 eV, steps of 7 fs and a loose convergence of the electrons. It then relaxed the atoms and the volume at 0 K, with its usual datasets. One cell's values scatter about the glass's. The load was chosen to bring six trial glasses near their measured densities when a learned potential cooled them. So fast a quench leaves more disorder than a real glass has, and the composition may really crystallise or unmix. The DFT code calculated the cells in r²SCAN+rVV10 at Γ, without spin. A cell counts as relaxed if no force is over 0.15 eV/Å. A learned potential proposes how the ions follow a strain or a field, and directions in which it slides are pinned. That can leave one cell's modulus a fifth too high. The moduli are Voigt's averages, an upper bound. Neighbours are counted within 0.4 Å of the sum of their covalent radii but not across four-membered rings, and their means are over the atoms. The mean bond length averages each kind of bond's median. The formation energy is from the elements' crystals, in the same build and at the same cutoff but on their own k-meshes, with no correction. The electrons' responses are plain r²SCAN's. ε∞ and the Born charges are by perturbation theory, on a shifted 2×2×2 mesh. The spectrum is the DFT code's, of independent electrons on a 2×2×2 mesh, with the empty bands raised by HSE06's shift. Tauc's line is fitted where α is 100,000 to 400,000 per cm. The index is at 1550 nm, from that spectrum alone. The index leaves out the defects' absorption, below the Tauc gap or under 0.25 eV in r²SCAN. From that cut up to the foot of the range of Tauc's fit, or to 0.2 eV above the cut if that is higher, ε₂ is capped by a curve of Tauc's form, (1 − cut/E)², which is scaled to meet the spectrum there, so that ε₂ falls to zero with no step. That shape is a choice. The cut, and the share of ε₂ that the cap keeps, are the whole glass's. A nearly gapless cell's index can be a fifth from the others'. In plain r²SCAN this cell's gap is 0.85 eV at Γ, but 0.80 eV on the spectrum's mesh, so a gap at Γ overstates its band gap.", "check_against_measurements": "None of these values has been checked against measurements.", "atoms_in_the_cell": {"As": 14, "S": 25, "Se": 25, "Te": 32}, "density_g_per_cm3": 4.358, "youngs_modulus_gpa": null, "mean_coordination": 2.188, "mean_bond_length_angstrom": 2.462, "formation_energy_ev_per_atom": 0.053, "static_dielectric_constant": 14.141, "refractive_index": 3.031, "tauc_gap_ev": 1.175, "bulk_modulus_gpa": null, "shear_modulus_gpa": null, "electronic_dielectric_constant": 9.198, "hse06_gap_between_levels_at_gamma_ev": 1.26, "failures": [], "structure_relaxed_by_dft": {"cubic_cell_side_angstrom": 14.443, "positions_angstrom": {"As": [[5.485, 8.234, 2.698], [4.688, 12.631, 9.88], [0.909, 0.27, 6.267], [2.914, 5.967, 4.178], [8.949, 4.345, 6.188], [6.503, 9.58, 10.648], [4.606, 8.859, 13.758], [5.556, 11.35, 7.922], [3.126, 2.66, 14.378], [7.552, 6.117, 9.829], [9.718, 10.315, 2.341], [6.772, 0.632, 9.744], [9.425, 0.408, 12.02], [4.793, 1.844, 2.683]], "S": [[0.357, 12.935, 7.545], [3.59, 5.172, 2.135], [7.793, 3.07, 12.093], [3.357, 14.29, 9.085], [9.084, 0.7, 14.251], [0.684, 5.745, 4.026], [12.453, 2.71, 4.292], [12.293, 0.127, 9.568], [2.886, 7.06, 7.129], [8.732, 0.847, 8.654], [3.97, 14.272, 2.053], [1.07, 8.121, 12.658], [9.702, 6.466, 5.96], [0.334, 9.679, 4.693], [7.39, 13.966, 11.592], [3.364, 3.72, 8.955], [2.611, 6.965, 9.152], [4.786, 3.912, 13.528], [3.782, 5.469, 9.995], [0.989, 10.233, 1.122], [6.491, 2.778, 10.575], [8.548, 11.654, 0.882], [1.419, 3.175, 9.142], [7.708, 10.527, 12.343], [11.724, 10.925, 1.56]], "Se": [[6.61, 13.033, 6.579], [8.985, 7.148, 13.279], [7.142, 5.081, 7.687], [8.134, 8.402, 9.315], [5.36, 7.736, 11.793], [10.76, 12.781, 12.295], [11.2, 12.689, 9.898], [4.491, 8.438, 6.448], [1.616, 13.855, 14.393], [9.618, 11.88, 4.236], [9.69, 5.053, 10.009], [14.048, 11.327, 12.22], [6.964, 6.64, 3.689], [6.531, 9.912, 4.052], [6.294, 1.47, 4.557], [11.729, 10.333, 7.12], [12.252, 1.581, 0.729], [10.801, 3.224, 7.361], [3.569, 3.957, 5.386], [1.164, 13.385, 4.301], [6.622, 8.883, 0.628], [10.632, 6.093, 11.97], [3.102, 11.107, 10.855], [10.716, 6.914, 2.147], [2.799, 2.222, 4.025]], "Te": [[1.072, 4.214, 13.706], [0.411, 4.186, 7.081], [11.356, 3.718, 13.806], [0.341, 9.719, 8.77], [0.714, 7.903, 2.709], [8.829, 12.952, 7.951], [0.197, 14.0, 9.684], [12.743, 8.391, 10.079], [6.101, 13.142, 1.38], [12.482, 5.054, 8.079], [6.632, 2.366, 14.168], [13.905, 2.307, 2.473], [12.095, 0.542, 5.569], [4.414, 11.423, 13.087], [9.393, 3.742, 2.86], [8.376, 1.181, 3.16], [9.834, 9.494, 12.605], [3.423, 10.812, 6.488], [13.015, 13.138, 3.886], [13.644, 8.602, 6.427], [11.642, 6.408, 4.538], [12.53, 5.732, 0.756], [2.827, 0.763, 12.592], [4.882, 11.791, 3.559], [7.078, 4.819, 1.788], [10.454, 13.243, 0.858], [14.26, 6.497, 11.4], [13.701, 13.527, 13.498], [2.312, 6.412, 0.484], [9.517, 10.034, 5.962], [3.581, 0.151, 6.697], [13.851, 9.495, 14.06]]}}, "notes_on_the_results": {"why_null": "Values of youngs_modulus_gpa, bulk_modulus_gpa and shear_modulus_gpa that aren't known to be sound are left out."}, "run_times": ["melt and quench on a learned NEP in LAMMPS, and an anneal on PET-MAD-S 1.6, of which only 4 hot melts are used here, 6 runs (96 to 101 atoms): 973 to 1,135 s each on 4 vCPUs (AMD EPYC).", "r²SCAN+rVV10 dynamics in the DFT code, for one of a quench's four stages, 16 runs (96 to 101 atoms): 250 to 522 s each on one H100.", "r²SCAN+rVV10 relaxation, 4 runs (96 to 101 atoms): 172 to 400 s each on 8 vCPUs (AMD EPYC, Intel Xeon).", "r²SCAN optical spectrum and HSE06 levels in the DFT code, 4 runs (96 to 101 atoms): 115 to 241 s each on 16 vCPUs (AMD EPYC, Intel Xeon).", "r²SCAN+rVV10 elastic constants in the DFT code, with the ions' moves proposed by the learned potential PET-MAD-S 1.6, 4 runs (96 to 101 atoms): 256 to 616 s each on 16 vCPUs (AMD EPYC, Intel Xeon).", "r²SCAN response to a field in the DFT code, 4 runs (96 to 101 atoms): 19 to 26 s each on one H100.", "r²SCAN+rVV10 force constants in the DFT code, along moves proposed by the learned potential PET-MAD-S 1.6, 4 runs (96 to 101 atoms): 135 to 292 s each on 16 vCPUs (AMD EPYC, Intel Xeon)."]}